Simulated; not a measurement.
{"formula": "C10H3Cl6NO", "space_group": "P2_1", "property": "spin–orbit splittings at the band edges", "method": {"name": "r²SCAN with spin–orbit coupling", "program": "dft", "known_error": "In our tests on 11 semiconductors with no atom heavier than tellurium, r²SCAN's split-off energies were typically 5% under the measured ones (in Carrier and Wei, arXiv:cond-mat/0403409), while its gaps are usually too narrow, and its spin splittings have had only one test against measurement (Sakano et al., arXiv:1205.3005)."}, "notes": ["The bands, and so the gap, were made self-consistent with spin–orbit coupling, with no atom moved.", "Coordinates of k are in the reciprocal axes of the conventional cell.", "The remaining notes are on the crystal's structure and ground state.", "In a crystal of molecules, the gap in r²SCAN+rVV10 was typically 35 to 45% narrower than by G₀W₀ in our tests."], "structure": {"cell": {"a": 8.721, "b": 7.666, "c": 9.806, "beta": 98.86}, "sites": [["C", "2a", 0.0038, 0.0232, 0.1012], ["C", "2a", 0.0844, 0.025, 0.986], ["C", "2a", 0.1098, 0.9969, 0.2181], ["C", "2a", 0.2388, 1, 0.0364], ["C", "2a", 0.3107, 0.3783, 0.5927], ["C", "2a", 0.36, 0.5518, 0.6084], ["C", "2a", 0.3975, 0.9488, 0.2628], ["C", "2a", 0.4046, 0.2415, 0.6462], ["C", "2a", 0.4489, 0.7767, 0.281], ["C", "2a", 0.493, 0.0856, 0.3178], ["H", "2a", 0.095, 0.9877, 0.3248], ["H", "2a", 0.2611, 0.6791, 0.1815], ["H", "2a", 0.3644, 0.1081, 0.6338], ["O", "2a", 0.3621, 0.6416, 0.2278], ["N", "2a", 0.2541, 0.9813, 0.1776], ["Cl", "2a", 0.0068, 0.0469, 0.8166], ["Cl", "2a", 0.1288, 0.3296, 0.5064], ["Cl", "2a", 0.1923, 0.5453, 0.9075], ["Cl", "2a", 0.2396, 0.7203, 0.5457], ["Cl", "2a", 0.3933, 0.991, 0.9521], ["Cl", "2a", 0.4284, 0.2942, 0.2875]], "relaxed_in": "r²SCAN+rVV10", "starting_structure": "a measured one from the Crystallography Open Database"}, "values": {"r²SCAN_gap_without_the_coupling_eV": 3.16, "r²SCAN_gap_with_the_coupling_eV": 3.16, "valence_top_at": "Γ", "conduction_bottom_at": "zone-boundary point k = (0, 0, 0.5)", "valence_spin_splitting_meV": 0, "valence_spin_splitting_coefficient_α_eV_Å": "under 0.05", "conduction_spin_splitting_meV": 0, "conduction_spin_splitting_coefficient_α_eV_Å": "under 0.05"}, "ground_state": {"method": "r²SCAN+rVV10", "program": "dft", "energy_above_hull_meV_per_atom": 225, "magnetic_order": "none"}, "notes_on_the_results": {"notes": ["Without the coupling, neither edge is a threefold level that lies clear of the other bands, so no split-off energy is given.", "Spins at the valence edge: the band's two branches lie within 1 meV of each other. Near Γ they have no splitting that is linear in k, or one with a coefficient under 0.05 eV Å.", "Spins at the conduction edge: the band's two branches lie within 1 meV of each other. Near the zone-boundary point k = (0, 0, 0.5) they have no splitting that is linear in k, or one with a coefficient under 0.05 eV Å."]}, "run_times": {"this_property": ["r²SCAN single point, 2 runs (42 atoms): 15 s (18 k-points) and 16 s (60 k-points) on 16 vCPUs.", "r²SCAN single point with band energies, 2 runs (42 atoms, 18 k-points): 13 s (bands at 22 k-points) and 72 s (bands at 68 k-points) on 16 vCPUs.", "r²SCAN+SOC single point with band energies (42 atoms, 18 k-points, with a search for the band edges over many further k-points): 4.0 min on 16 vCPUs (Intel Xeon).", "Together these used 95 vCPU-minutes."]}}